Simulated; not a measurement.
{"formula": "Sr2Mg3Ir2", "space_group": "C2/m", "property": "Bader charges", "method": {"name": "r²SCAN, with Bader's analysis of the density", "program": "our DFT code", "known_error": "In our tests on over 100 crystals, our DFT code's and VASP's mean charges of an element differed by 0.01 e in the median, and by about 0.3 e at most, in perchlorates, where our DFT code's match a calculation with all the electrons."}, "notes": ["Sites are numbered by element in the order of the structure's list, and are given only where an element's atoms differ by 0.05 e or more.", "A Bader charge is not an oxidation state: in a salt it's usually smaller, and in an alloy it also counts how the atoms share the space.", "Our own script averages the atoms' charges, and gives any maximum of the density on a bond between two like atoms of a non-metal or metalloid to those atoms.", "Electrons between the atoms, as in an electride, count as an atom's unless the density has a maximum there.", "The values leave out spin–orbit coupling."], "structure": {"cell": {"a": 11.109, "b": 4.349, "c": 7.683, "beta": 116.62}, "sites": [["Sr", "4i", 0.3582, 0, 0.2156], ["Mg", "2a", 0, 0, 0], ["Mg", "4i", 0.155, 0, 0.4299], ["Ir", "4i", 0.3669, 0, 0.7994]], "relaxed_in": "r²SCAN", "starting_structure": "a calculated one from the Alexandria database"}, "values": {"mean_charges_e": {"Sr": 1.25, "Mg": 1.27, "Ir": -3.15}, "charges_of_unlike_sites_e": {"Mg1": 1.41, "Mg2": 1.19}, "mean_basin_volumes_Å3": {"Sr": 21.1, "Mg": 10.7, "Ir": 45.9}}, "ground_state": {"method": "r²SCAN", "program": "our DFT code", "energy_above_hull_meV_per_atom": 31, "magnetic_order": "none"}, "run_times": {"this_property": ["Our DFT code, r²SCAN single point with Bader charges (7 atoms, 525 k-points): 27 s on 4 vCPUs (AMD EPYC)."]}}